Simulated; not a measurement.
{"formula": "ScMgRhIr", "space_group": "F-43m", "property": "Mössbauer parameters", "of": {"nucleus": "193Ir"}, "method": {"name": "r²SCAN", "program": "dft", "known_error": "In our tests its isomer shifts missed 7 measured ones by 0.12 mm/s on average, of a range of 2.5, but none was in an alloy."}, "notes": ["The parameters are for atoms at rest. They are calculated with harder PAW data than usual. Velocities are for the γ ray of 73 keV.", "The isomer shift is against Ir metal, from the density at the nucleus by a straight line that is fitted to the measured shifts of 7 sites. So few sites make the known error itself unsure, and five of them are complex ions, which we calculated in salts of our own choice.", "The values leave out spin–orbit coupling."], "structure": {"cell": {"a": 6.301}, "sites": [["Sc", "4a", 0, 0, 0], ["Mg", "4b", 0.5, 0.5, 0.5], ["Rh", "4c", 0.25, 0.25, 0.25], ["Ir", "4d", 0.75, 0.75, 0.75]], "relaxed_in": "r²SCAN", "starting_structure": "a calculated one from the Alexandria database"}, "values": {"sites": {"Ir": {"isomer_shift_mm_per_s": 0.6, "quadrupole_splitting_mm_per_s": 0}}}, "ground_state": {"method": "r²SCAN", "program": "dft", "energy_above_hull_meV_per_atom": 9, "magnetic_order": "none"}, "notes_on_the_results": {"notes": ["By Löwdin's projections, Ir's d orbitals hold 8.39 electrons. These counts move charge from anions to cations, so they compare only between sites with like neighbours, and to about 0.03 electron."]}, "run_times": {"this_property": ["r²SCAN single point with electric field gradients, 2 runs (4 atoms, 800 eV cutoff): 34 s (18×18×18 k-mesh) and 74 s (25×25×25 k-mesh) on 4 vCPUs (AMD EPYC).", "r²SCAN single point (4 atoms, 15×15×15 k-mesh): 13 s on 4 vCPUs (AMD EPYC).", "Together these used 8.1 vCPU-minutes."]}}